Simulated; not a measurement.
{"formula": "La2NiCuSi4", "space_group": "Amm2", "property": "barrier to an atom's migration", "of": {"atom": "Si", "mechanism": "interstitial", "path": "the easiest"}, "method": {"name": "a search for hops in the learned potential PET-MAD, which gave no path to be calculated in r²SCAN", "program": "UPET 0.3.1 and ASE 3.30", "known_error": "For self-interstitials in our tests, plain r²SCAN was within 0.06 eV of the measured barrier in four pure metals, and 0.8 eV above it in platinum."}, "notes": ["The search ran in the learned potential PET-MAD, in a supercell of 72 atoms that repeats every 10.5 Å, with the crystal's lattice held. The interstitial and its saddles were then relaxed again in a cell of 288 atoms (17.7 Å), whose energies are given.", "Within one search, any second potential only recalculates the energies, with no atom moved, and its figures aren't given here."], "caution": "Some of these results are doubtful; see the notes after them.", "structure": {"cell": {"a": 4.107, "b": 4.252, "c": 16.795}, "sites": [["La", "2a", 0, 0, 0], ["La", "2b", 0.5, 0, 0.2133], ["Ni", "2a", 0, 0, 0.7923], ["Cu", "2b", 0.5, 0, 0.4311], ["Si", "2a", 0, 0, 0.3555], ["Si", "2a", 0, 0, 0.6513], ["Si", "2b", 0.5, 0, 0.573], ["Si", "2b", 0.5, 0, 0.8565]], "relaxed_in": "r²SCAN", "starting_structure": "a calculated one from the Open Quantum Materials Database"}, "values": {"barrier_eV": null}, "ground_state": {"method": "r²SCAN", "program": "dft", "energy_above_hull_meV_per_atom": 1, "magnetic_order": "none"}, "notes_on_the_results": {"notes": ["No barrier is given, since in the learned potential PET-MAD the extra Si takes a site of Ni and pushes that atom out, which would then move on in its place.", "The interstitial can rest in several forms. The lowest turned up only along one of the paths, and is a pair of Si atoms 3.69 Å apart that share one Si1 site (1 atom of Ni has moved 1.6 Å). Form A, which is 0.41 eV higher, is a pair of Si atoms 2.15 Å apart that share one Si1 site. Form B, which is 0.57 eV higher, is a pair of Si atoms 2.14 Å apart that share one Si4 site. Form C, which is 1.21 eV higher, is at (0.00, 0.50, 0.71), with 2 Ni at 2.39 Å, 3 Si at 2.41 Å and 2 La at 2.62 Å. Form D, which is 1.30 eV higher, is at (0.50, 0.00, 0.01), with 3 Si at 2.41 to 2.47 Å, 2 Cu at 2.54 Å and 2 La at 2.62 Å.", "Energies are counted from the interstitial's lowest form. The interstitial's lowest hops are one from form A to form A, in which 4 atoms move, but not in step, by 2.31, 2.31, 1.08 and 1.08 Å, with its saddle at 1.04 eV; one from form A to form A, in which 3 atoms move, but not in step, by 2.10, 1.08 and 1.08 Å, at 1.04 eV; another from form A to form A, in which 4 atoms move, but not in step, by 2.31, 2.31, 1.08 and 1.08 Å, at 1.04 eV; one from form B to form B, in which 3 atoms move, but not in step, by 2.11, 1.07 and 1.07 Å, at 1.07 eV; one from form B to form B, in which 4 atoms move, but not in step, by 2.31, 2.31, 1.07 and 1.07 Å, at 1.08 eV. Of 40 candidate hops, 28 were followed to a saddle. The search dropped 4 of the 40 beforehand, for lying over about 5 eV halfway or for sliding to another resting place.", "As the potential relaxes them, without DFT, the hops that it followed to a saddle cross the crystal in the ab plane at 1.04 eV, which fails a check and may be far off. That figure doesn't count as a value. Every barrier, place, length and energy here, but the perfect crystal's, comes from structures that the learned potential relaxed and DFT didn't."]}, "run_times": {"this_property": ["The learned potential PET-MAD, relaxations and nudged elastic bands for an interstitial's hops, then single points of the smaller cell in PET-OMat (73 atoms, at least 28 paths, minima and saddles relaxed again with 289 atoms): 4.5 h on 16 vCPUs (Intel Xeon)."]}}